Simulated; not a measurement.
{"step": "Al(C2H5)Cl* → Al(C2H5)* + Cl*", "face": "Ni₂Al₃(10-11)", "about": "Part of a network of reactions for the thermal atomic layer deposition of Ni2Al3 on itself. The slab was cut from the crystal at rev-vdW-DF2's lattice (a = 4.023, c = 4.895 Å), and is 8.5 Å thick, with its lowest 56% of atoms held and Al outermost. In rev-vdW-DF2 it had the lowest surface energy of 27 endings of 9 low-index faces that aren't polar, each in its smallest cell, at chemical potentials midway between those of the film's equilibria with its two neighbouring solids. In rev-vdW-DF2's tests of this slab with Cl, CO and an adatom, a finer k-mesh than the energies' moved an energy of adsorption by up to 0.01 eV (0.9%), a wider cell (where the site was the same) by 0.01 eV (0.9%), and more held layers by 0.04 eV (2.9%), where the percentages are of those energies' mean size.", "method": "Plane-wave PAW DFT in our DFT code. rev-vdW-DF2 made the structures and vibrations, from starts that learned potentials proposed, and r²SCAN+rVV10, optB88-vdW and RPBE are single points on those structures. optB88-vdW is close kin to rev-vdW-DF2, so their agreement shows little, and RPBE has no dispersion, so it binds large fragments too weakly. A star marks what is adsorbed. Each fragment is alone in its cell on a clean face, where a film that grows is crowded and rough. Energies are electronic, with no zero-point energy unless they say so. The slab is Al60Ni30, with its lowest 50 atoms held, in a cell of 1.21 nm² by 27.5 Å, with a dipole correction. Its k-mesh is 2×2 shifted for structures and 3×3 for energies, which are extrapolated from a Gaussian smearing of 0.2 eV. Each energy had a search for lower electronic states. rev-vdW-DF2's also tested for a magnet, and the other methods have spin only where it found one. Wavenumbers are with the slab held still, so by the reduced mass the stretch of a bond to one of its atoms is too low, by up to about half where that atom is much the lighter. Reactants and products are each at their lowest found, and apart, from runs that aren't among those timed here. Atoms count as bonded within 1.22 times the sum of their covalent radii plus 0.1 Å, and hollows of different stacking aren't told apart.", "search": "The learned potential PET-MAD began 18 scans and 40 guesses with the bonds half made, and refined the lowest, which it also tried at 24 other places. Another learned potential climbed from 32 copies of the lowest tops. DFT tried 4 of the lowest paths, and a lower one may exist. Moves between sites and conformers are taken to be faster than the step. One calculator jumped between all these structures, which is the likely cause of any warning on its trajectory's energy.", "known_errors": ["Against 15 barriers of small molecules on Ru, Rh, Ir and NiAl, derived from measurements (three are those of functionals that match molecular beams, one of them RPBE), the mean absolute error was 0.41 eV (46% of the mean size) in rev-vdW-DF2, 0.50 (55%) in r²SCAN+rVV10, 0.35 (39%) in optB88-vdW and 0.16 (18%) in RPBE. On average rev-vdW-DF2 put the 7 from the gas 0.56 eV (77%) too low, the 5 splittings on the surface 0.29 eV (31%) too low and the 3 recombinations 0.28 eV (22%) too high. In rev-vdW-DF2, 29 differences between them of over 0.2 eV (0.87 on average) were 58% off, and 86% had the right sign. So rev-vdW-DF2 missed our pass mark (0.2 eV and 25%, with differences under 50% off and 85% right in sign). RPBE met it. Trends between faces are barely tested. No measured case had a halogen, a precursor or a large ligand, or was on Mo or a silicide.", "In all 26 whole reactions that were checked against tabulated enthalpies (of metal halides, carbonyls and RuO₄), all four methods put the way from the gaseous precursor to the film too far uphill, by a mean 1.6 to 1.9 eV a molecule (47% to 57% of the mean size). Their spread doesn't show this error, and how it's shared among the steps is unknown.", "A random 162 steps were searched again on PET-MAD alone, about three times as hard and from another seed. In rev-vdW-DF2 its top was over 0.1 eV lower (about 14% of a typical barrier) in 24, and that much higher in 11. Only 10 of the lower ones were converged saddles that lead to the products, and those were at most 0.5 eV lower.", "As a test of the program alone, VASP made r²SCAN+rVV10 single points on the same structures for 1099 steps of smaller fragments without spin. Its barriers differed from our DFT code's by a mean 0.004 eV (0.6% of their mean size), and by at most 0.03."], "outcome": "The top is a saddle that was converged on DFT's forces, with a negative curvature along its mode. DFT relaxations from its two sides gave the structures before and after it. Those could stop at 0.05 eV/Å, so either may be a shelf and no true minimum.", "top_above_the_reactants_eV": {"rev-vdW-DF2": 0.03, "r²SCAN+rVV10": 0.07, "optB88-vdW": 0.02, "RPBE": 0.0, "range": "0.07 eV, of values near zero (0.05 eV without RPBE)"}, "reaction_energy_eV": {"rev-vdW-DF2": -0.45, "r²SCAN+rVV10": -0.48, "optB88-vdW": -0.46, "RPBE": -0.55, "range": "0.10 eV, 21% of their mean size (0.03 eV without RPBE)", "signs": "agree"}, "rates": {"about": "By transition-state theory, at kT/h over the highest in free energy of the top and the two sides, with no tunnelling, diffusion or count of equivalent paths. Where two fragments meet, a constant is per site, and is to be multiplied by both coverages. The adsorbate's atoms vibrate harmonically on a rigid slab, with imaginary modes and those under 50 cm⁻¹ raised to that, which understates the entropy of what is loosely bound.", "°C": [200, 300, 400], "forward": {"rev-vdW-DF2_zero_point_change_to_the_top_eV": 0.0, "rev-vdW-DF2_prefactor_over_the_top_at_300_°C_per_s": "1.8e+12", "log10_rate_constant_per_s": {"rev-vdW-DF2": [11.9, 11.9, 12.0], "r²SCAN+rVV10": [11.5, 11.6, 11.7], "optB88-vdW": [12.0, 12.0, 12.1], "RPBE": [12.2, 12.2, 12.2], "range": [0.7, 0.6, 0.5], "range_without_RPBE": [0.5, 0.4, 0.4]}}, "backward": {"rev-vdW-DF2_zero_point_change_to_the_top_eV": 0.0, "rev-vdW-DF2_prefactor_over_the_top_at_300_°C_per_s": "1.8e+12", "log10_rate_constant_per_s": {"rev-vdW-DF2": [7.1, 8.0, 8.6], "r²SCAN+rVV10": [6.4, 7.5, 8.2], "optB88-vdW": [7.1, 8.0, 8.6], "RPBE": [6.4, 7.4, 8.2], "range": [0.7, 0.6, 0.4], "range_without_RPBE": [0.7, 0.5, 0.4]}}}, "in_rev-vdW-DF2": {"apart": {"Al(C2H5)Cl*": "Al to 4 Al; Cl to 1 Al", "Al(C2H5)*": "Al to 4 Al", "Cl*": "Cl to 2 Al"}, "along_the_path": {"before": {"eV_against_the_top_on_the_structures_mesh": -0.02, "parting_Al1–Cl9_Å": 2.45, "bonded": "Al to 4 Al; Cl to 1 Al"}, "top": {"eV_against_the_top_on_the_structures_mesh": 0.0, "parting_Al1–Cl9_Å": 2.77, "bonded": "Al to 4 Al; Cl to 1 Al"}, "after": {"eV_against_the_top_on_the_structures_mesh": -0.35, "parting_Al1–Cl9_Å": 4.23, "bonded": "Al to 4 Al; Cl to 1 Al"}}, "at_the_top": {"bonds_to_the_slab_Å": {"Al1–Al(s)": [2.62, 2.68, 2.69, 2.8], "Cl9–Al(s)": [2.28]}, "own_bonds_Å": {"Al1–C2": 1.98, "C2–H3": 1.1, "C2–H4": 1.1, "C2–C5": 1.53, "C5–H6": 1.1, "C5–H7": 1.1, "C5–H8": 1.1, "Al1–Cl9": 2.77}, "bader_charge_e": -0.45, "bader_charges_e": {"Al1": 1.08, "C2": -0.64, "H3": -0.02, "H4": -0.01, "C5": 0.04, "H6": -0.01, "H7": -0.01, "H8": -0.03, "Cl9": -0.86}, "work_function_eV": {"clean": 3.87, "with_it": 4.27}, "largest_move_of_a_slab_atom_Å": 0.34, "wavenumbers_cm-1": "26i 52 57 75 121 131 151 180 233 248 280 579 609 903 932 982 1157 1212 1360 1394 1445 1454 2918 2922 2960 2975 2994", "structure_Å": "Al1 0.00 0.00 1.97; C2 -0.02 -0.31 3.93; H3 -0.74 -1.13 4.11; H4 -0.45 0.59 4.41; C5 1.35 -0.64 4.53; H6 2.06 0.18 4.39; H7 1.28 -0.84 5.62; H8 1.79 -1.54 4.07; Cl9 1.40 2.36 2.37; Al(s) -1.56 1.09 0.08; Al(s) 1.70 -0.86 0.07; Al(s) 1.11 1.84 0.18; Al(s) -0.96 -1.62 0.16"}}, "run_times": ["a search for a fragment's poses with the learned potential PET-MAD (99 atoms): 632 s on 16 vCPUs (AMD EPYC).", "a search for a step's saddles with the learned potential PET-MAD (99 atoms): 544 s on 16 vCPUs (Intel Xeon).", "rev-vdW-DF2 search for a saddle and its ends in our DFT code, with the learned potential PET-MAD choosing the steps, 2 runs (99 atoms): 397 to 2,470 s each on 16 vCPUs (AMD EPYC).", "rev-vdW-DF2 relaxation of a slab in our DFT code (90 atoms): 31 s on 16 vCPUs (AMD EPYC).", "rev-vdW-DF2 single point on a slab in our DFT code, with a search for lower electronic states, 3 runs (90 to 99 atoms): 22 to 587 s each on 16 vCPUs (AMD EPYC, Intel Xeon).", "r²SCAN+rVV10 single point on a slab in our DFT code, with a search for lower electronic states, 2 runs (90 to 99 atoms): 209 to 215 s each on 16 vCPUs (AMD EPYC, Intel Xeon).", "optB88-vdW single point on a slab in our DFT code, with a search for lower electronic states, 2 runs (90 to 99 atoms): 49 to 123 s each on 16 vCPUs (AMD EPYC, Intel Xeon).", "RPBE single point on a slab in our DFT code, with a search for lower electronic states, 2 runs (90 to 99 atoms): 42 to 205 s each on 16 vCPUs (AMD EPYC, Intel Xeon).", "searches for saddles and their ends with a learned potential, and not DFT (99 atoms): 23 s on one shared H100.", "rev-vdW-DF2 force constants of an adsorbate by finite differences in our DFT code, 2 runs (99 atoms): 649 to 919 s each on 16 vCPUs (Intel Xeon)."]}